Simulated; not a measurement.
{"formula": "MgZn4Bi", "space_group": "F-43m", "property": "Bader charges", "method": {"name": "r²SCAN, with Bader's analysis of the density", "program": "our DFT code", "known_error": "In our tests on over 100 crystals, our DFT code's and VASP's mean charges of an element differed by 0.01 e in the median, and by about 0.3 e at most, in perchlorates, where our DFT code's match a calculation with all the electrons."}, "notes": ["A Bader charge is not an oxidation state: in a salt it's usually smaller, and in an alloy it also counts how the atoms share the space.", "Our own script averages the atoms' charges, and gives any maximum of the density on a bond between two like atoms of a non-metal or metalloid to those atoms.", "Electrons between the atoms, as in an electride, count as an atom's unless the density has a maximum there.", "The values leave out spin–orbit coupling."], "structure": {"cell": {"a": 7.604}, "sites": [["Mg", "4a", 0, 0, 0], ["Zn", "16e", 0.6264, 0.6264, 0.6264], ["Bi", "4c", 0.25, 0.25, 0.25]], "relaxed_in": "r²SCAN", "starting_structure": "a calculated one from the Alexandria database"}, "values": {"mean_charges_e": {"Mg": 1.53, "Zn": -0.3, "Bi": -0.31}, "mean_basin_volumes_Å3": {"Mg": 7.3, "Zn": 18.3, "Bi": 29.3}}, "ground_state": {"method": "r²SCAN", "program": "our DFT code", "energy_above_hull_meV_per_atom": 172, "magnetic_order": "none"}, "run_times": {"this_property": ["Our DFT code, r²SCAN single point with Bader charges (6 atoms, 9×9×9 k-mesh): 12 s on 4 vCPUs (Intel Xeon)."]}}